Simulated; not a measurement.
{"formula": "CsTcH2Br8", "space_group": "P-1", "property": "Bader charges", "method": {"name": "r²SCAN+rVV10, with Bader's analysis of the density", "program": "our DFT code", "known_error": "In our tests on over 100 crystals, our DFT code's and VASP's mean charges of an element differed by 0.01 e in the median, and by about 0.3 e at most, in perchlorates, where our DFT code's match a calculation with all the electrons."}, "notes": ["Sites are numbered by element in the order of the structure's list, and are given only where an element's atoms differ by 0.05 e or more.", "A Bader charge is not an oxidation state: in a salt it's usually smaller, and in an alloy it also counts how the atoms share the space.", "Our own script averages the atoms' charges, and gives any maximum of the density on a bond between two like atoms of a non-metal or metalloid to those atoms.", "The remaining notes are on the crystal's structure and ground state.", "Without a U, the gap in r²SCAN+rVV10 of a compound with moments on an open d shell can be several times too narrow.", "r²SCAN+rVV10 can choose the wrong magnetic order, or give one to a crystal that really has none."], "values": {"mean_charges_e": {"Cs": 0.86, "Tc": 1.43, "H": 0.22, "Br": -0.34}, "charges_of_unlike_sites_e": {"Br1": -0.44, "Br2": -0.21, "Br3": -0.3, "Br4": -0.42}, "mean_basin_volumes_Å3": {"Cs": 36.9, "Tc": 13.7, "H": 4.3, "Br": 34.6}}, "structure": {"cell": {"a": 6.408, "b": 6.605, "c": 9.385, "alpha": 82.4, "beta": 74.78, "gamma": 61.39}, "sites": [["Cs", "1a", 0, 0, 0], ["Tc", "1f", 0.5, 0, 0.5], ["H", "2i", 0.3933, 0.3263, 0.1489], ["Br", "2i", 0.1616, 0.3008, 0.6745], ["Br", "2i", 0.1977, 1.0017, 0.3772], ["Br", "2i", 0.33, 0.333, 0.0064], ["Br", "2i", 0.4646, 0.682, 0.6688]], "relaxed_in": "r²SCAN+rVV10", "starting_structure": "a calculated one from the Alexandria database"}, "ground_state": {"method": "r²SCAN+rVV10", "program": "our DFT code", "energy_above_hull_meV_per_atom": 58, "magnetic_order": "antiferromagnetic"}, "run_times": {"this_property": ["Our DFT code, r²SCAN+rVV10 single point with Bader charges (24 atoms, 144 k-points, spin-polarised): 3.7 min on 16 vCPUs (Intel Xeon)."]}}